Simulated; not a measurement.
{"formula": "LaY2MgAu4", "space_group": "R-3m", "property": "electric field gradients and quadrupole couplings", "method": {"name": "r²SCAN", "program": "dft", "known_error": "These runs use's own PAW data, which differ from the ground state's."}, "notes": ["The gradients are for atoms at rest. Vzz is the tensor's principal value of largest size. A coupling is the size of eQVzz/h, for the isotope's tabulated quadrupole moment Q (Stone, IAEA, INDC(NDS)-0833, 2021). A site's number counts its element's sites in the structure's order.", "Spin–orbit coupling is left out, which can move the gradients at and beside Au. In our tests it moved some heavy elements' by next to nothing, and Bi's in Bi₂Se₃ by over half."], "caution": "Some of these results are doubtful; see the notes after them.", "values": {"sites": {"La": {"Vzz_1e21_V_per_m2": -5.39, "asymmetry": 0.0, "isotope": "139La", "quadrupole_coupling_size_MHz": 26.8, "highest_NQR_line_MHz": 5.75}, "Y": {"Vzz_1e21_V_per_m2": 8.57, "asymmetry": 0.0}, "Mg": {"Vzz_1e21_V_per_m2": -0.7, "asymmetry": 0.0, "isotope": "25Mg", "quadrupole_coupling_size_MHz": 3.35, "highest_NQR_line_MHz": 1.0}, "Au1": {"Vzz_1e21_V_per_m2": 9.13, "asymmetry": 0.0, "Vzz_axis": "along c (along its bonds to La and Y)", "isotope": "197Au", "quadrupole_coupling_size_MHz": 121, "highest_NQR_line_MHz": 60.4}, "Au2": {"Vzz_1e21_V_per_m2": -4.25, "asymmetry": 0.0, "Vzz_axis": "along c (towards a neighbouring Mg)", "isotope": "197Au", "quadrupole_coupling_size_MHz": 56.2, "highest_NQR_line_MHz": 28.1}}}, "structure": {"cell": {"a": 4.986, "c": 25.822}, "sites": [["La", "3a", 0, 0, 0], ["Y", "6c", 0, 0, 0.2387], ["Mg", "3b", 0, 0, 0.5], ["Au", "6c", 0, 0, 0.122], ["Au", "6c", 0, 0, 0.3923]], "relaxed_in": "r²SCAN", "starting_structure": "a calculated one from the Alexandria database"}, "ground_state": {"method": "r²SCAN", "program": "dft", "energy_above_hull_meV_per_atom": 49, "magnetic_order": "none"}, "notes_on_the_results": {"notes": ["By Löwdin's projections in the DFT code, Au1's d orbitals hold 9.62 electrons, and dxy + dx²−y² − (dxz + dyz)/2 − dz² is +0.01, with z along the axis of Vzz; Au2's d orbitals hold 9.63 electrons, and dxy + dx²−y² − (dxz + dyz)/2 − dz² is −0.03, with z along the axis of Vzz. These counts move charge from anions to cations, so they compare only between sites with like neighbours, and to about 0.03 electron. A positive imbalance makes Vzz more positive, but uneven p orbitals, which aren't counted, often outweigh it.", "The gradient at Au1 and Au2 is less sure than the known error says. Those of linear gold(I) were 11 to 38% too small, and those of square-planar gold(III) up to 1.9 mm/s off, most of all where the measured one is near zero.", "At La, Y and Mg, a coarser mesh of k-points may change the gradient by up to a quarter, or by 0.04 × 10²¹ V/m² where it is small."]}, "run_times": {"this_property": ["r²SCAN single point with electric field gradients (8 atoms, 2,704 k-points): 2.5 min on 4 vCPUs (Intel Xeon).", "r²SCAN single point with electric field gradients on a coarser k-mesh as a check (8 atoms, 1,323 k-points): 45 s on 4 vCPUs (Intel Xeon).", "r²SCAN single point (8 atoms, 500 k-points): 20 s on 4 vCPUs (AMD EPYC).", "Together these used 14 vCPU-minutes."]}}